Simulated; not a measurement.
{"formula": "La2HgC2", "space_group": "C2/c", "property": "Bader charges", "method": {"name": "r²SCAN, with Bader's analysis of the density", "program": "our DFT code", "known_error": "In our tests on over 100 crystals, our DFT code's and VASP's mean charges of an element differed by 0.01 e in the median, and by about 0.3 e at most, in perchlorates, where our DFT code's match a calculation with all the electrons."}, "notes": ["A Bader charge is not an oxidation state: in a salt it's usually smaller, and in an alloy it also counts how the atoms share the space.", "Our own script averages the atoms' charges, and gives any maximum of the density on a bond between two like atoms of a non-metal or metalloid to those atoms.", "Electrons between the atoms, as in an electride, count as an atom's unless the density has a maximum there.", "The values leave out spin–orbit coupling."], "structure": {"cell": {"a": 16.604, "b": 4.222, "c": 7.119, "beta": 114.87}, "sites": [["La", "8f", 0.1512, 0.1749, 0.0896], ["Hg", "4e", 0, 0.3809, 0.25], ["C", "8f", 0.2259, 0.3671, 0.5139]], "relaxed_in": "r²SCAN", "starting_structure": "a calculated one from the Alexandria database"}, "values": {"mean_charges_e": {"La": 1.59, "Hg": -0.95, "C": -1.11}, "mean_basin_volumes_Å3": {"La": 23.3, "Hg": 37.0, "C": 14.7}}, "ground_state": {"method": "r²SCAN", "program": "our DFT code", "energy_above_hull_meV_per_atom": 0, "magnetic_order": "none"}, "run_times": {"this_property": ["Our DFT code, r²SCAN single point with Bader charges (10 atoms, 384 k-points): 20 s on 16 vCPUs (Intel Xeon)."]}}